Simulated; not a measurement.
{"formula": "Ca3Y3AgS8", "space_group": "R-3m", "property": "phonon spectrum", "method": {"name": "harmonic phonons by finite displacements in r²SCAN", "program": "The DFT code for the forces and phonopy 4.13 for the interpolation, with our own scripts for the force constants and sums", "known_error": "In our tests of r²SCAN on insulators without moments, the highest optical frequency at Γ, without any longitudinal shift, was typically 1.3% from the measured one (91 crystals) and the entropy at 298 K 1.2% (62), with nine in ten within about 6 and 4%, but one soft polar mode was 30% too low."}, "notes": ["The force constants are from frozen waves at 4 distinct wavevectors, on a superlattice that is at least 15 Å across.", "The LO–TO splitting is from Born charges and ε∞ found by perturbation theory with r²SCAN.", "The optical frequencies at Γ are without the shift of the longitudinal modes.", "The sums over the modes are given whether or not the crystal survives to each temperature, and leave out anharmonicity and thermal expansion.", "An instability between the calculated wavevectors could be missed, as could a weak one to a uniform strain.", "The Debye temperature is that of a Debye spectrum with the same mean frequency, and can lie far from the usual one, which rests on the sound waves.", "The dispersion's lines are in the reciprocal axes of the conventional cell, and run from Γ up to the wave that doubles the primitive cell. A point with * is interpolated, which is least sure for the lowest branches, and can make a real mode imaginary. At ζ = 0 the longitudinal modes have their shift for that direction.", "Wavevectors q are in the reciprocal axes of the conventional cell.", "The remaining notes are on the crystal's structure and ground state.", "r²SCAN puts Cu's and Ag's filled d levels too high, so such a compound's gap is typically 0.6 to 1.1 eV too narrow, and can close."], "caution": "Some of these results are doubtful; see the notes after them.", "values": {"has_imaginary_modes": null, "highest_frequency_cm-1": 344, "optical_frequencies_at_gamma_cm-1": [8, 8, 20, 75, 85, 85, 109, 109, 116, 116, 117, 139, 139, 142, 149, 149, 161, 180, 180, 206, 208, 209, 209, 212, 212, 220, 221, 226, 226, 232, 232, 233, 239, 239, 242, 269, 270, 270, 282, 302, 302, 302], "highest_longitudinal_frequency_at_gamma_cm-1": 344, "frequencies_at_zone_boundary_cm-1": {"q = (0, 0, 3/2)": [10, 10, 23, 72, 72, 79, 110, 110, 114, 116, 121, 121, 123, 123, 140, 140, 152, 152, 172, 172, 174, 181, 185, 185, 203, 205, 210, 216, 218, 218, 223, 227, 227, 234, 234, 251, 251, 255, 257, 270, 270, 296, 296, 326, 343], "q = (1/2, 0, 1/2)": [13, 20, 21, 75, 85, 88, 94, 94, 108, 112, 121, 134, 134, 136, 140, 143, 155, 157, 160, 168, 172, 173, 183, 193, 194, 206, 213, 219, 220, 220, 221, 228, 229, 232, 234, 245, 251, 257, 258, 273, 281, 287, 294, 334, 334], "q = (0, 1/2, 1)": [16, 20, 24, 61, 64, 89, 91, 97, 99, 106, 109, 134, 139, 140, 144, 147, 152, 163, 166, 172, 175, 178, 186, 191, 200, 209, 215, 220, 225, 226, 229, 229, 233, 235, 236, 240, 245, 269, 269, 270, 283, 290, 294, 302, 304]}, "dispersion_cm-1": {"(ζ, 0, 0)": {"ζ = 0": [0, 0, 0, 8, 8, 20, 75, 85, 85, 109, 110, 116, 116, 117, 139, 142, 146, 149, 161, 162, 180, 188, 206, 208, 209, 209, 212, 213, 220, 221, 226, 231, 232, 232, 233, 239, 242, 269, 269, 270, 282, 302, 302, 302, 342], "ζ = 3/4*": [12, 17, 22, 68, 74, 86, 96, 99, 108, 114, 115, 121, 122, 136, 141, 146, 147, 151, 159, 173, 180, 181, 190, 191, 204, 208, 210, 219, 221, 222, 226, 228, 229, 229, 237, 243, 249, 253, 268, 268, 270, 295, 302, 318, 333], "ζ = 3/2": [16, 20, 24, 61, 64, 89, 91, 97, 99, 106, 109, 134, 139, 140, 144, 147, 152, 163, 166, 172, 175, 178, 186, 191, 200, 209, 215, 220, 225, 226, 229, 229, 233, 235, 236, 240, 245, 269, 269, 270, 283, 290, 294, 302, 304]}, "(ζ, ζ, 0)": {"ζ = 0": [0, 0, 0, 8, 8, 20, 75, 85, 85, 109, 110, 116, 116, 117, 139, 142, 146, 149, 161, 162, 180, 188, 206, 208, 209, 209, 212, 213, 220, 221, 226, 231, 232, 232, 233, 239, 242, 269, 269, 270, 282, 302, 302, 302, 342], "ζ = 1/3*": [18, 19, 22, 80, 84, 91, 91, 96, 106, 113, 116, 123, 137, 138, 142, 144, 153, 160, 160, 162, 178, 179, 186, 197, 201, 211, 213, 215, 218, 219, 226, 229, 232, 233, 234, 238, 252, 260, 270, 272, 282, 284, 297, 313, 322], "ζ = 1/2": [16, 20, 24, 61, 64, 89, 91, 97, 99, 106, 109, 134, 139, 140, 144, 147, 152, 163, 166, 172, 175, 178, 186, 191, 200, 209, 215, 220, 225, 226, 229, 229, 233, 235, 236, 240, 245, 269, 269, 270, 283, 290, 294, 302, 304]}, "(0, 0, ζ)": {"ζ = 0": [0, 0, 0, 8, 8, 20, 75, 85, 85, 109, 109, 116, 116, 117, 139, 139, 149, 149, 150, 174, 180, 180, 206, 208, 209, 209, 212, 212, 220, 226, 226, 227, 232, 232, 233, 239, 239, 268, 270, 270, 280, 302, 302, 302, 344], "ζ = 3/4*": [9, 9, 21, 50, 50, 74, 77, 99, 99, 113, 113, 116, 120, 120, 140, 140, 146, 146, 160, 180, 180, 184, 199, 199, 201, 209, 215, 217, 217, 218, 224, 224, 234, 234, 237, 242, 242, 257, 265, 269, 269, 301, 301, 319, 343], "ζ = 3/2": [10, 10, 23, 72, 72, 79, 110, 110, 114, 116, 121, 121, 123, 123, 140, 140, 152, 152, 172, 172, 174, 181, 185, 185, 203, 205, 210, 216, 218, 218, 223, 227, 227, 234, 234, 251, 251, 255, 257, 270, 270, 296, 296, 326, 343]}}, "density_of_states": {"bin_width_cm-1": 20, "percent_of_modes": [5, 2, 1, 3, 7, 7, 6, 9, 7, 7, 10, 15, 5, 7, 4, 3, 2, 0]}, "mean_frequency_cm-1": 179, "mean_frequency_by_element_cm-1": {"Ag": 24, "Ca": 176, "Y": 144, "S": 213}, "debye_temperature_of_the_mean_frequency_K": 344, "widest_gap_cm-1": 0, "zero_point_energy_meV_per_atom": 33.4, "vibrational_free_energy_meV_per_atom": {"50 K": 32, "100 K": 28, "200 K": 9, "298 K": -21, "600 K": -156, "1000 K": -394}, "vibrational_entropy_J_per_K_mol_atoms": {"50 K": 4.8, "100 K": 12.0, "200 K": 24.8, "298 K": 33.7, "600 K": 50.5, "1000 K": 63.1}, "isochoric_heat_capacity_J_per_K_mol_atoms": {"50 K": 6.5, "100 K": 14.7, "200 K": 21.4, "298 K": 23.2, "600 K": 24.5, "1000 K": 24.8}, "isochoric_specific_heat_at_298_K_J_per_g_K": 0.463, "mean_on_site_force_constant_N_per_m": {"Ag": 9, "Ca": 82, "Y": 130, "S": 94}, "rms_displacement_along_one_axis_at_298_K_Å": null, "rms_displacement_along_one_axis_at_0_K_Å": null, "rms_displacement_by_axis_at_298_K_Å": null}, "structure": {"cell": {"a": 7.891, "c": 19.475}, "sites": [["Ag", "3a", 0, 0, 0], ["Ca", "9d", 0.5, 0, 0.5], ["Y", "9e", 0.5, 0, 0], ["S", "6c", 0, 0, 0.2522], ["S", "18h", 0.1624, 0.8376, 0.5864]], "relaxed_in": "r²SCAN", "starting_structure": "a calculated one from the Alexandria database"}, "ground_state": {"method": "r²SCAN", "program": "dft", "energy_above_hull_meV_per_atom": 98, "magnetic_order": "none"}, "notes_on_the_results": {"notes": ["The mode of 8 cm⁻¹ at Γ is within the calculation's noise of zero, and so might be imaginary.", "The zone's boundary is listed only where a wave doubles the cell. The softest mode there has 94% of its kinetic energy on Ag, and moves the atoms mostly perpendicular to c. Ag moves furthest.", "The spectrum has no gap wider than 6 cm⁻¹.", "A mode at Γ or on the zone's boundary is too soft, beside the calculation's noise, to be sure of its frequency or that it's real, so the displacements are unsettled and may be far off, and the sums at 50 to 200 K are less sure than the rest."]}, "run_times": {"this_property": ["r²SCAN single point (15 atoms, 6×6×6 k-mesh): 43 s on 4 vCPUs (Intel Xeon).", "r²SCAN single point, 51 runs: from 32 s (15 atoms, 6×6×6 k-mesh) to 2.6 min (30 atoms, 108 k-points) on 16 vCPUs, summing to 74 min.", "r²SCAN DFPT permittivity and Born charges with their ground state (15 atoms, 5×5×5 k-mesh, further k-points of its own for the field's response): 82 s on 16 vCPUs (Intel Xeon).", "phonopy, phonon spectrum and thermal properties from given force constants (15 atoms): 4 s on 4 vCPUs (AMD EPYC).", "phonopy, phonon density of states from given force constants (15 atoms): 3 s on 4 vCPUs (AMD EPYC).", "phonopy, phonon dispersion from given force constants (15 atoms): 2 s on 4 vCPUs (AMD EPYC).", "Together these used 20 vCPU-hours."]}}